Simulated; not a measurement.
{"formula": "K3Ag3As2", "space_group": "R-3m", "property": "electric field gradients and quadrupole couplings", "method": {"name": "r²SCAN+rVV10", "program": "dft", "known_error": "In our tests on 74 crystals, 83 quadrupole couplings of various elements lay typically 10% from the measured ones, and within 25% four times in five, though small ones can be far off."}, "notes": ["The gradients are for atoms at rest. Vzz is the tensor's principal value of largest size. A coupling is the size of eQVzz/h, for the isotope's tabulated quadrupole moment Q (Stone, IAEA, INDC(NDS)-0833, 2021). A site's number counts its element's sites in the structure's order.", "The remaining notes are on the crystal's structure and ground state.", "The gap in r²SCAN+rVV10 is typically 20 to 30% too narrow, by our tests."], "structure": {"cell": {"a": 5.909, "c": 21.313}, "sites": [["K", "3a", 0, 0, 0], ["K", "6c", 0, 0, 0.4089], ["Ag", "9d", 0.5, 0, 0.5], ["As", "6c", 0, 0, 0.2557]], "relaxed_in": "r²SCAN+rVV10", "starting_structure": "a measured one from the Crystallography Open Database"}, "values": {"sites": {"K1": {"Vzz_1e21_V_per_m2": -0.52, "asymmetry": 0.0, "isotope": "39K", "quadrupole_coupling_size_MHz": 0.759, "highest_NQR_line_MHz": 0.379}, "K2": {"Vzz_1e21_V_per_m2": 0.9, "asymmetry": 0.0, "isotope": "39K", "quadrupole_coupling_size_MHz": 1.32, "highest_NQR_line_MHz": 0.658}, "Ag": {"Vzz_1e21_V_per_m2": -18.8, "asymmetry": 0.2}, "As": {"Vzz_1e21_V_per_m2": 4.01, "asymmetry": 0.0, "Vzz_axis": "along c", "isotope": "75As", "quadrupole_coupling_size_MHz": 30.2, "highest_NQR_line_MHz": 15.1}}}, "ground_state": {"method": "r²SCAN+rVV10", "program": "dft", "energy_above_hull_meV_per_atom": 0, "magnetic_order": "none"}, "notes_on_the_results": {"notes": ["By Löwdin's projections, As's p orbital along the axis of Vzz holds 1.41 electrons, and the two across it 1.52 each on average. These counts move charge from anions to cations, so they compare only between sites with like neighbours, and to about 0.03 electron. In our tests an imbalance of under 0.2 electron followed the gradient poorly."]}, "run_times": {"this_property": ["r²SCAN+rVV10 single point with electric field gradients (8 atoms, 196 k-points): 12 s on 4 vCPUs (AMD EPYC).", "r²SCAN+rVV10 single point (8 atoms, 196 k-points): 15 s on 4 vCPUs (AMD EPYC).", "Together these used 1.8 vCPU-minutes."]}}